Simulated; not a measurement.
{"formula": "C8H10Cl2O2Ru", "space_group": "P-1", "property": "spin–orbit splittings at the band edges", "method": {"name": "r²SCAN with spin–orbit coupling", "program": "dft", "known_error": "In our tests on 11 semiconductors with no atom heavier than tellurium, r²SCAN's split-off energies were typically 5% under the measured ones (in Carrier and Wei, arXiv:cond-mat/0403409), while its gaps are usually too narrow, and its spin splittings have had only one test against measurement (Sakano et al., arXiv:1205.3005)."}, "notes": ["The bands, and so the gap, were made self-consistent with spin–orbit coupling, with no atom moved.", "The crystal has an inversion, which with time reversal keeps every level twofold, so no band's spins are split.", "Coordinates of k are in the reciprocal axes of the conventional cell.", "The remaining notes are on the crystal's structure and ground state.", "In a crystal of molecules, the gap in r²SCAN+rVV10 was typically 35 to 45% narrower than by G₀W₀ in our tests."], "structure": {"cell": {"a": 5.94, "b": 9.633, "c": 9.606, "alpha": 115.67, "beta": 108.65, "gamma": 93.11}, "sites": [["Ru", "2i", 0.1107, 0.2176, 0.1062], ["H", "2i", 0.0072, 0.4931, 0.3592], ["H", "2i", 0.1626, 0.8226, 0.3216], ["H", "2i", 0.1217, 0.5372, 0.1495], ["H", "2i", 0.1845, 0.0928, 0.4307], ["H", "2i", 0.2159, 0.3411, 0.7729], ["H", "2i", 0.2236, 0.1401, 0.7156], ["H", "2i", 0.3859, 0.774, 0.848], ["H", "2i", 0.4395, 0.41, 0.053], ["H", "2i", 0.4543, 0.2334, 0.5976], ["H", "2i", 0.5095, 0.1815, 0.3606], ["C", "2i", 0.1481, 0.442, 0.3197], ["C", "2i", 0.1513, 0.2197, 0.6678], ["C", "2i", 0.217, 0.469, 0.2039], ["C", "2i", 0.2634, 0.3457, 0.3853], ["C", "2i", 0.2554, 0.2088, 0.5413], ["C", "2i", 0.3959, 0.3981, 0.149], ["C", "2i", 0.4345, 0.2664, 0.3246], ["C", "2i", 0.4987, 0.2947, 0.2078], ["O", "2i", 0.1073, 0.8217, 0.4066], ["O", "2i", 0.1832, 0.327, 0.4919], ["Cl", "2i", 0.1468, 0.9814, 0.8835], ["Cl", "2i", 0.2517, 0.7868, 0.1044]], "relaxed_in": "r²SCAN+rVV10", "starting_structure": "a measured one from the Crystallography Open Database"}, "values": {"r²SCAN_gap_without_the_coupling_eV": 2.37, "r²SCAN_gap_with_the_coupling_eV": 2.36, "valence_top_at": "zone-boundary point k = (0, 0, 0.5)", "conduction_bottom_at": "zone-boundary point k = (0, 0, 0.5)", "valence_spin_splitting_meV": 0, "valence_spin_splitting_coefficient_α_eV_Å": 0, "conduction_spin_splitting_meV": 0, "conduction_spin_splitting_coefficient_α_eV_Å": 0}, "ground_state": {"method": "r²SCAN+rVV10", "program": "dft", "energy_above_hull_meV_per_atom": 176, "magnetic_order": "none"}, "notes_on_the_results": {"notes": ["Without the coupling, neither edge is a threefold level that lies clear of the other bands, so no split-off energy is given."]}, "run_times": {"this_property": ["r²SCAN single point, 2 runs (46 atoms): 11 s (24 k-points) and 31 s (96 k-points) on 16 vCPUs (Intel Xeon).", "r²SCAN single point with band energies, 3 runs (46 atoms, 24 k-points): from 15 s (bands at 30 k-points) to 20 s (bands at 24 k-points) on 16 vCPUs, summing to 52 s.", "r²SCAN+SOC single point with band energies (46 atoms, 24 k-points, with a search for the band edges over many further k-points): 50 s on 16 vCPUs (Intel Xeon).", "Together these used 38 vCPU-minutes."]}}